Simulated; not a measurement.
{"formula": "Sc8Ru2Al", "space_group": "Imm2", "property": "optical response and colour of a metal", "method": {"name": "r²SCAN", "program": "dft", "known_error": "In our tests on 21 metals, its reflectance near 633 nm missed the measured one by 4 percentage points in the median, but by 19 to 28 in copper, TiN and AuAl₂, and in an earlier test by 38 in VN."}, "notes": ["The spectrum is that of independent particles, without local fields or spin–orbit coupling. The free electrons' damping isn't calculated, but taken as 0.1 eV. The transitions between bands are smeared by 0.1 eV, and their lifetimes, which would smooth peaks and dips, are left out.", "A reflectance is a flat surface's at normal incidence, and the colour is that of its mirror reflection in daylight. They and ε are means over polarisations. The film is free-standing and has that mean ε, and the sunlight is AM1.5G. The sphere is far smaller than the wavelength, and a value for a range is a mean over photon energy.", "The lowest plasmon is taken as the first energy at which ε₁ rises through zero with an ε₂ under 2, or under 5 if that zero is sharp. The strongest peak of energy loss can lie far higher. Over 8 eV ε₁ often grazes zero, so the plasmon can be many eV wide, and another zero could have counted. Its energy hasn't been tested against measurement."], "values": {"unscreened_plasma_energy_of_free_electrons_eV": 1.78, "least_unscreened_plasma_energy_over_polarisations_eV": 1.28, "polarisation_of_plasmon_and_onset": "along c", "lowest_plasmon_eV": 13.08, "interband_onset_eV": null, "reflectance_percent": {"450 nm": 51, "550 nm": 52, "633 nm": 52, "650 nm": 52}, "permittivity_at_633_nm": {"ε1": 4.6, "ε2": 22}, "interband_ε2": {"0.5 eV": 59, "0.75 eV": 42, "1 eV": 26, "1.25 eV": 23, "1.5 eV": 22, "2 eV": 21, "3 eV": 15, "5 eV": 6.5}, "colour_CIELAB": {"L*": 77, "a*": 0, "b*": 1, "C*": 1}, "sunlight_absorbed_by_an_opaque_piece_percent": 47, "daylight_through_a_10_nm_film_percent": 22, "width_of_hyperbolic_range_eV": 0.0, "absorption_of_a_small_sphere_in_water_um2_per_um3": {"400 to 700 nm": 14, "700 to 1350 nm": 5.2}, "mean_interband_ε2_from_800_to_2500_nm": 33}, "structure": {"cell": {"a": 4.864, "b": 14.676, "c": 6.434}, "sites": [["Sc", "2a", 0, 0, 0], ["Sc", "2b", 0, 0.5, 0.2285], ["Sc", "4d", 0, 0.1691, 0.646], ["Sc", "4d", 0, 0.2083, 0.1111], ["Sc", "4d", 0, 0.3884, 0.7876], ["Ru", "4d", 0, 0.3301, 0.4108], ["Al", "2a", 0, 0, 0.4339]], "relaxed_in": "r²SCAN", "starting_structure": "a calculated one from the Alexandria database"}, "ground_state": {"method": "r²SCAN", "program": "dft", "energy_above_hull_meV_per_atom": 44, "magnetic_order": "none"}, "notes_on_the_results": {"notes": ["The free electrons' plasma energy is 1.78 eV (1.9 along a, 1.3 along b and 2.1 along c). The plasmon is given for light polarised along c, where the crystal conducts best. That polarisation's ε₁ first rises through zero at 0.45 eV, but with an ε₂ of 53 that is too damped to count as a plasmon. The lowest zero that is sharp, or has little loss, is the plasmon at 13.08 eV.", "For light polarised along c, the ε₂ of the transitions between bands is already over 1 at 0.3 eV, the lowest energy that is looked at, so no onset is given. A clear window, in which it stays under 1 just above the plasmon, is looked for only where the plasmon lies under 5 eV.", "At 633 nm, depending on the polarisation, it reflects 49% along a, 55% along b and 51% along c, a contrast of 6 points.", "The absorption of a small sphere of it in water has no strong, clear peak between 0.5 and 5 eV, but rises to 83 μm² per μm³ by 5 eV. The sphere's plasmon needs ε₁ near −3.5 and a small ε₂.", "From 2.18 eV to 2.86 eV, ε₁ is negative for one polarisation and positive for another, and that is the widest of several such stretches. But to count as hyperbolic it has to be larger in size than ε₂ in both, and no such range is 0.05 eV wide. Within that stretch it comes nearest at 2.56 eV, where ε is 2.2 + 16i along a, −2.3 + 16i along b and 3.8 + 17i along c."]}, "run_times": {"this_property": ["r²SCAN single point with independent-particle optics (11 atoms, 243 k-points, 179 bands, k·p interpolation between the k-points): 2.1 min on 4 vCPUs (AMD EPYC)."]}}